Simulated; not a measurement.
{"formula": "BiMnS2Br", "space_group": "C2/m", "property": "altermagnetism and spin splitting", "method": {"name": "r²SCAN", "program": "dft", "known_error": "Its classing of a given order agreed with a second analysis for all 137 antiferromagnets in our tests, so it is as sure as the calculated order and structure."}, "notes": ["These values belong to the calculated collinear order, which may well not be the real one, and another order would have others.", "The values leave out spin–orbit coupling.", "The remaining notes are on the crystal's structure and ground state.", "Without spin–orbit coupling, the gap in r²SCAN of a compound of Pb, Bi or Po can be far wider than the real one, as it is in PbTe and Bi₂Te₃.", "With spin–orbit coupling a gap in r²SCAN is usually too narrow, so it needn't be nearer the real one than the gap without.", "r²SCAN can choose the wrong magnetic order, or give one to a crystal that really has none."], "structure": {"cell": {"a": 12.711, "b": 3.938, "c": 9.492, "beta": 91.71}, "sites": [["Bi", "4i", 0.287, 0, 0.1975], ["Mn", "2a", 0, 0, 0], ["Mn", "2c", 0, 0, 0.5], ["S", "4i", 0.0709, 0, 0.7552], ["S", "4i", 0.3629, 0, 0.9462], ["Br", "4i", 0.3652, 0, 0.5633]], "relaxed_in": "r²SCAN", "starting_structure": "a calculated one from the Materials Project"}, "values": {"is_altermagnet": false, "largest_spin_moment_within_a_sphere_μB": 4.39}, "ground_state": {"method": "r²SCAN", "program": "dft", "energy_above_hull_meV_per_atom": 0, "magnetic_order": "antiferromagnetic"}, "notes_on_the_results": {"notes": ["In the calculated order, spins are opposed in all of the Mn1–Mn1 pairs at 3.94 Å and in all of the Mn2–Mn2 pairs at 3.94 Å. An element's sites are numbered as they come in the structure. The real crystal's pattern can be another.", "It isn't an altermagnet, since a translation takes one spin's atoms to the other's, which makes the two spins' bands the same at every k-point. None of the orders that were searched is one."]}}